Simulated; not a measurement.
{"property": "formation energy and charge levels of a defect in a 2D semiconductor or insulator", "host": "monolayer WSe₂ (2H)", "formula": "WSe2", "defect": "an adatom of Mg", "symbol": "Mg_ad", "series": ["Adatoms on monolayer WSe₂, with what is put in changing", "Monolayers with Mg as an adatom, with the host changing"], "method": "Plane-wave PAW DFT in our DFT code, on a free-standing monolayer that repeats only in its plane, with no symmetry and no vibrations. r²SCAN+rVV10 made 100 rough relaxations in a cell of 48 sites at one k-point, from different sites, remade bonds, random moves and net spins, and from the lowest neutral shapes among 120 relaxations in the learned potential PET-MAD and in another. r²SCAN+rVV10 relaxed the lowest few at each charge in the main cell of 108 sites at Γ, and HSE06, which has no dispersion here, relaxed the lowest few of those, and each charge's shape at the next. r²SCAN+rVV10 also tried HSE06's lowest. rev-vdW-DF2 relaxed only r²SCAN+rVV10's lowest, or failing that HSE06's. Each of these three functionals has its own lattice, which is held. Forces were brought under 0.025 eV/Å. The charges from −2 to +2 were tried. The screened hybrid is a single point on HSE06's structure. It is r²SCAN with a share of exact exchange that follows the sheet's calculated screening, from 6% at short range to 100% at long range. Spin–orbit coupling is only in the values that name it, which are single points with any moment along the normal. Each listed charge's lowest state in the main cell was tested by our DFT code's search for lower electronic states. A charged cell is corrected to a lone defect by our own form of the dielectric-slab correction (after Komsa and others, Phys. Rev. X 4, 031044), with r²SCAN+rVV10's static polarisabilities and the far atoms' potentials.", "lab_check_and_known_error": "This kind missed its lab check for levels, sites and ionisation energies, and passed it for the type of doping. The levels were measured by tunnelling in Mo and W dichalcogenides on substrates, while these sheets are free, and are themselves uncertain by 0.1 to 0.35 eV. With spin–orbit shifts added, HSE06's one-electron levels missed 21 measured depths by 0.30 eV on average (14% of the gap, against a mark of 10%), mostly by being shallower, and ordered 87% of clearly different pairs rightly. Its charge transition levels missed 12 by 0.29 eV (15%), the screened hybrid's by 0.27 (14%), and both ordered only 55% rightly. HSE06 had the measured type of doping in 24 of 26 cases, and the site, shape or spin in 10 of 14, some of them measured on thicker crystals, and two hosts' ionisation energies missed by 3% on average. Before doubtful measurements were set aside those were 25 of 29, 10 of 15 and, for three hosts, 6%. No formation energy was checked against a measurement. In r²SCAN+rVV10, and mostly in Mo and W dichalcogenides, a cell about twice as large moved formation energies and levels by 0.02 eV on average (under 1% of the mean energy or gap), though a shallow carrier's can move by 0.2. In that functional VASP repeated 49 formation energies to 0.02 eV on average (0.7% of their mean size), and 99 levels to under 0.01 eV (0.3% of the gap). In 59 cases from across this kind, a search with three times the starts found an HSE06 state that was over 0.1 eV lower (4% of a typical gap) at 10 of 195 charges, by up to 0.85 eV, though at none in a Mo or W dichalcogenide.", "definitions": "A defect counts as named while its guests stay near their sites and no other atom leaves its own by most of a bond. Other defects of the same atoms, such as swaps, weren't searched in full. Charge transition levels are thermodynamic, between the lowest shapes and spins found at each charge, and include the weakly screened energy of charging a sheet in vacuum. Of the band gaps, only the screened hybrid's and G₀W₀'s have that energy too, so a level just beyond another method's edge (a negative depth) can be inside a free sheet's gap. The screened hybrid's depths can be a few tenths of an eV too large, as its gap is mostly wider than G₀W₀'s and lacks spin–orbit coupling. A substrate or a dielectric would narrow the gap, and make donors and acceptors shallower. A carrier spreads over the cell if its mean weight on the outer half of the atoms is over 60% of that on all. A charge that is only such a carrier isn't counted, and a method that doesn't hold a charge has no value for its levels. A defect that is positive at mid-gap acts as a donor, and one that is negative as an acceptor, while a neutral one may still be a deep trap. There two charges are given where a level lies within 0.1 eV, and a neutral defect's spread carrier counts as given up. The screening length is 2π times the in-plane polarisability. One-electron levels are Kohn–Sham eigenvalues above that method's valence band, aligned by the far atoms with no charge correction. They're among the ten bands on either side of the last filled one, less those that spread over the cell. Without spin or spin–orbit coupling each holds two electrons. HSE06's solid reservoirs have r²SCAN+rVV10's cells, which are scaled to its own minimum unless they hold layers, chains or molecules. In a limit that is rich in one of the host's elements, the monolayer sets the other's, and no further compound is considered. A method in which the monolayer is unstable against its elements has no such limits. Heights count from the bent sheet, and nearest atoms are in Å from the defect's middle, with z along the normal. Moments are Hirshfeld's. A small v is a vacancy.", "notes": ["Mg_ad(0) is counted, in r²SCAN+rVV10 and the runs that start from it, with another shape. There: One Mg lies 2.49 Å beyond the sheet's outer plane of atoms, in line with a site of W along the normal, with 3 Se at 3.13 Å.", "In HSE06 the level to the charge +2 lies well inside the valence band, and isn't listed.", "At the charge -1, r²SCAN+rVV10 didn't hold a further electron at the defect.", "At the charge -2, r²SCAN+rVV10 didn't hold a further electron at the defect."], "host_values": {"lattice_constants_Å": {"HSE06": [3.287], "r²SCAN+rVV10": [3.299], "rev-vdW-DF2": [3.304]}, "bonds_in_HSE06_Å": {"W–Se": [2.52]}, "band_gap_eV": {"HSE06": 2.08, "screened hybrid": 2.58, "r²SCAN+rVV10": 1.7, "rev-vdW-DF2": 1.6, "r²SCAN+rVV10 with spin–orbit coupling": 1.41, "G₀W₀ from r²SCAN, on HSE06's structure": 2.35}, "valence_band_from_the_vacuum_eV": {"HSE06": -5.47, "screened hybrid": -5.77, "r²SCAN+rVV10": -5.34, "rev-vdW-DF2": -5.31, "r²SCAN+rVV10 with spin–orbit coupling": -5.09}, "static_screening_length_in_r²SCAN+rVV10_Å": 44.1, "formation_energy_eV_per_formula_unit": {"HSE06": -1.94, "r²SCAN+rVV10": -1.62, "rev-vdW-DF2": -1.48}}, "formation_energy_when_neutral_eV": {"caution": "Some of these results are doubtful; see the notes after them.", "from hcp Mg": {"HSE06": 1.44, "r²SCAN+rVV10": 1.55, "rev-vdW-DF2": 1.11}, "notes_on_the_results": {"caution": ["At the charge 0, r²SCAN+rVV10 has another shape or spin than HSE06, and rev-vdW-DF2 starts from that."]}}, "energy_released_as_the_free_neutral_atom_joins_the_sheet_eV": {"HSE06": 0.08, "r²SCAN+rVV10": 0.27, "rev-vdW-DF2": 0.27}, "charge_with_the_Fermi_level_at_mid_gap": {"HSE06": "0", "screened hybrid": "0", "r²SCAN+rVV10": "0", "rev-vdW-DF2": "0"}, "charges_stable_within_the_gap": {"HSE06": [1, 0], "screened hybrid": [1, 0]}, "charge_transition_levels": [{"transition": "(+1/0)", "caution": "Some of these results are doubtful; see the notes after them.", "from_the_vacuum_eV": {"HSE06": -4.77, "screened hybrid": -4.6, "r²SCAN+rVV10": -4.6, "rev-vdW-DF2": -5.02, "r²SCAN+rVV10 with spin–orbit coupling": -4.6}, "above_the_valence_band_eV": {"HSE06": 0.71, "screened hybrid": 1.17, "r²SCAN+rVV10": 0.75, "rev-vdW-DF2": 0.3, "r²SCAN+rVV10 with spin–orbit coupling": 0.49}, "below_the_conduction_band_eV": {"HSE06": 1.37, "screened hybrid": 1.41, "r²SCAN+rVV10": 0.96, "rev-vdW-DF2": 1.3, "r²SCAN+rVV10 with spin–orbit coupling": 0.92}, "notes_on_the_results": {"caution": ["At the charge 0, r²SCAN+rVV10 has another shape or spin than HSE06, and rev-vdW-DF2 starts from that."]}}], "agreement_of_the_methods": "HSE06, r²SCAN+rVV10 and rev-vdW-DF2 agree on the sign of the formation energy from the elements, and span 0.44 eV, or 28% of the largest. HSE06, screened hybrid, r²SCAN+rVV10 and rev-vdW-DF2 agree on its charge at mid-gap. From the vacuum, the 4 functionals' (+1/0) levels span 0.42 eV, or 20% of HSE06's gap.", "states": [{"charge": 1, "method": "HSE06", "net_spin_μB": 1, "structure": "One Mg lies 1.95 Å beyond the sheet's outer plane of atoms, in line with a site of W along the normal, with 3 Se at 2.75 Å and 1 W at 3.59 Å.", "largest_moments_μB": ["Mg 0.69"], "Bader_charges_e": ["Mg +1.03"], "one_electron_levels_in_the_gap_eV": {"HSE06": ["0.19: up, filled, 60% on Mg, 21% on Se, 19% on W", "1.45: down, empty, 43% on Mg, 29% on W, 28% on Se"], "r²SCAN+rVV10 with spin–orbit coupling": ["1.02: empty"]}, "charge_correction_eV": 0.85, "nearest_atoms": ["Mg 0.00 0.00 3.63", "Se 0.00 1.93 1.68", "Se -1.68 -0.97 1.68", "Se 1.68 -0.97 1.68", "W 0.00 0.00 0.04"], "next_states_found": [{"higher_by_eV": {"HSE06": 0.11}, "net_spin_μB": 1, "structure": "One Mg lies 2.05 Å beyond the sheet's outer plane of atoms, in a hollow, with 3 Se at 2.81 Å."}]}, {"charge": 0, "method": "HSE06", "net_spin_μB": 0, "structure": "One Mg lies 3.04 Å beyond the sheet's outer plane of atoms, in line with a site of W along the normal, with 3 Se at 3.58 Å. No covalent bond's length joins the Mg to the sheet.", "Bader_charges_e": ["Mg +0.18"], "one_electron_levels_in_the_gap_eV": {"HSE06": ["0.62: filled, 78% on Mg, 13% on Se, 9% on W"], "r²SCAN+rVV10 with spin–orbit coupling": ["0.58 (×2): filled"]}, "nearest_atoms": ["Mg 0.00 0.00 4.71", "Se 1.65 -0.95 1.68", "Se -1.65 -0.95 1.68", "Se 0.00 1.91 1.68", "W 0.00 0.00 0.02"]}], "lowest_neutral_shapes_of_the_search": [{"method": "r²SCAN+rVV10, roughly, in the small cell", "above_the_lowest_eV": 0.0, "net_spin_μB": 0, "structure": "One Mg lies 2.47 Å beyond the sheet's outer plane of atoms, in line with a site of W along the normal, with 3 Se at 3.11 Å."}, {"method": "r²SCAN+rVV10, roughly, in the small cell", "above_the_lowest_eV": 0.03, "net_spin_μB": 0, "structure": "One Mg lies 2.70 Å beyond the sheet's outer plane of atoms, in a hollow, with 3 Se at 3.29 (×2) and 3.34 Å."}, {"method": "r²SCAN+rVV10, roughly, in the small cell", "above_the_lowest_eV": 0.54, "net_spin_μB": 2, "structure": "One Mg lies 1.85 Å beyond the sheet's outer plane of atoms, in line with a site of W along the normal, with 3 Se at 2.65 and 2.72 (×2) Å and 1 W at 3.50 Å."}, {"method": "r²SCAN+rVV10, roughly, in the small cell", "above_the_lowest_eV": 0.68, "net_spin_μB": 2, "structure": "One Mg lies 1.98 Å beyond the sheet's outer plane of atoms, in a hollow, with 3 Se at 2.69, 2.73 and 2.86 Å."}], "run_times": ["r²SCAN+rVV10 single point in our DFT code (48 atoms): 18 s on 4 vCPUs (AMD EPYC).", "r²SCAN+rVV10 rough relaxations of the search, up to eight in turn, in our DFT code, 20 runs (49 atoms): 95 to 4,174 s each on 4 vCPUs (AMD EPYC, Intel Xeon).", "relaxations with a learned potential, and not DFT (49 atoms): 8 s on one shared H100.", "relaxations with the learned potential PET-MAD, and not DFT (49 atoms): 49 s on 16 vCPUs (Intel Xeon).", "r²SCAN+rVV10 single point in our DFT code, 5 runs (108 to 109 atoms): 36 to 148 s each on 16 vCPUs (AMD EPYC, Intel Xeon, Intel Xeon Platinum 8259CL).", "r²SCAN+rVV10 relaxation in our DFT code, 15 runs (109 atoms): 68 to 635 s each on 16 vCPUs (AMD EPYC, Intel Xeon).", "HSE06 single point in our DFT code (108 atoms): 14 s on one H200.", "HSE06 relaxation in our DFT code, 10 runs (109 atoms): 181 to 852 s each on 16 vCPUs (AMD EPYC, AMD EPYC 9755, Intel Xeon).", "HSE06 search for a lower electronic state in our DFT code, 3 runs (109 atoms): 531 to 2,639 s each on 32 vCPUs (AMD EPYC, Intel Xeon).", "r²SCAN+rVV10 search for a lower electronic state in our DFT code, 4 runs (109 atoms): 412 to 858 s each on 16 vCPUs (Intel Xeon, Intel Xeon Platinum 8488C).", "screened hybrid single point in our DFT code (108 atoms): 24 s on one H100.", "screened hybrid single point with a search for a lower electronic state in our DFT code, 2 runs (109 atoms): 1,217 to 3,871 s each on 32 vCPUs (Intel Xeon).", "rev-vdW-DF2 single point in our DFT code (108 atoms): 27 s on 16 vCPUs (AMD EPYC).", "rev-vdW-DF2 relaxation with a search for a lower electronic state in our DFT code, 3 runs (109 atoms): 73 to 225 s each on 16 vCPUs (AMD EPYC, Intel Xeon).", "r²SCAN+rVV10 spin–orbit single point in our DFT code (108 atoms): 14 s on one H100.", "r²SCAN+rVV10 spin–orbit single point with a search for a lower electronic state in our DFT code, 2 runs (109 atoms): 473 to 1,055 s each on 32 vCPUs (AMD EPYC 9755).", "screened hybrid single point with a search for a lower electronic state in our DFT code (109 atoms): 43 s on one H100.", "r²SCAN+rVV10 spin–orbit single point with a search for a lower electronic state in our DFT code (109 atoms): 20 s on one H100."]}